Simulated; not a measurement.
{"material": "amorphous Pr₀.₈Hf₀.₂O₁.₆ on 4H-SiC", "family": "amorphous insulators on GaN and silicon carbide", "design": {"channel": "4H-SiC", "host": "Pr", "guest": "Hf", "share": 0.2, "nitrogen": 0}, "what": "one periodic stack of amorphous Pr₀.₈Hf₀.₂O₁.₆ and 4H-SiC(0001), with two interfaces", "formula": "Hf7Pr28C120H24O68Si120", "method": "Quenched from the melt with the learned potential PET-MAD, and partly relaxed in r²SCAN (our DFT code) with the channel's inner planes held. The barriers use this stack's line-up, HSE06 edges for the channel, and dielectric-dependent PBE0 edges for the vibrating glass. The channel is two mirrored halves, whose backs are capped with hydrogen and face each other across a gap.", "check_against_measurements": {"summary": "Barriers for holes were compared with 18 photoemission values from three groups, mostly of simple oxides on GaN. A change of insulator within one group's values was 0.63 eV off, against 1.03 eV for predicting no change, but among the metal oxides alone it was hardly better than predicting no change. Barriers for electrons failed the same check (1.6 eV off, no better than no change), and oxynitrides, the interface's own dipole and the other properties are unchecked.", "properties": {"barrier for holes": {"bar": "missed, with an error in a change of 0.63 eV, where 0.5 was allowed and predicting no change gives 1.03", "least_change_taken_as_resolved": "0.65 eV"}}, "failed": {"barrier for electrons": "an error in a change of 1.63 eV, against a bar of 0.50 and 1.60 for predicting no change"}}, "known_limit": "Against 12 measured cases on GaN and SiC, ten of this method's conduction edges were within about 0.8 eV, as often high as low. MgO's was about 3 eV too low, and that of an oxide of Al and Ti 1.5 eV too high. So a change in the barrier for electrons between insulators was no better than predicting none. Where our DFT code holds a lanthanide's 4f shell in the core, it uses pslibrary's PAW files with an added f projector. That projector was set by agreement with VASP, so a repeat in VASP isn't wholly independent.", "caveats": ["The learned potential treated Pr as La. DFT has Pr with its 4f shell in the core, so the edges leave out any 4f levels.", "By our own rule, a cell is partly crystallised if its cations' strongest Bragg peak is over half a perfect crystal's. Glassy ones have 0.15 to 0.4 of it, and some lie between.", "The hybrid's gaps of these glasses can miss those of real films by about 2 eV either way. Silica's is 9.9 eV against a measured 8.9 (Afanas'ev and Stesmans, 2000), and MgO's barriers on GaN are 2.3 eV for holes and 0.1 for electrons, against a measured 1.2 and 2.8 (Supardan and colleagues, 2019)."], "caution": "Some of these results are doubtful; see the notes after them.", "quench_ps": 13.8, "partly_crystallised": false, "strongest_bragg_peak_of_the_cations": 0.455, "barriers_ev": {"electrons": -0.023, "holes": 2.127}, "r2scan_gap_at_one_k_point_ev": 1.783, "largest_force_left_ev_angstrom": 0.068, "structure_from_learned_potential": {"lattice_angstrom": [[9.228, 5.328, 0.0], [-9.228, 5.328, 0.0], [0.0, 0.0, 46.201]], "sites_fractional": [["Si", 0.0061, 0.4998, 0.5924], ["Si", 0.1689, 0.8309, 0.5936], ["Si", 0.9969, 0.0022, 0.5939], ["Si", 0.1679, 0.3317, 0.5927], ["Si", 0.3331, 0.6642, 0.5922], ["Si", 0.3326, 0.1642, 0.5928], ["Si", 0.4991, 0.4963, 0.5919], ["Si", 0.664, 0.8363, 0.5941], ["Si", 0.502, 0.0074, 0.5925], ["Si", 0.673, 0.3396, 0.5941], ["Si", 0.8334, 0.6707, 0.5947], ["Si", 0.8305, 0.168, 0.5945], ["C", 0.1686, 0.6665, 0.5788], ["C", 0.332, 0.999, 0.5793], ["C", 0.1662, 0.1656, 0.5796], ["C", 0.3334, 0.4984, 0.5789], ["C", 0.4987, 0.8356, 0.5801], ["C", 0.5017, 0.3312, 0.5796], ["C", 0.666, 0.6682, 0.5805], ["C", 0.8307, 0.0009, 0.5801], ["C", 0.6688, 0.1718, 0.5794], ["C", 0.8388, 0.5057, 0.5805], ["C", 0.0012, 0.8352, 0.5809], ["C", 0.0004, 0.331, 0.5798], ["Si", 0.1669, 0.6669, 0.5383], ["Si", 0.3329, 0.9997, 0.5386], ["Si", 0.1664, 0.1664, 0.5387], ["Si", 0.3331, 0.4996, 0.5383], ["Si", 0.5001, 0.8339, 0.5389], ["Si", 0.5005, 0.3325, 0.5387], ["Si", 0.667, 0.6673, 0.5391], ["Si", 0.8327, 0.0002, 0.5391], ["Si", 0.6672, 0.1678, 0.5388], ["Si", 0.8343, 0.5012, 0.5391], ["Si", 0.0001, 0.8336, 0.5393], ["Si", 0.9998, 0.3325, 0.5388], ["C", 0.1667, 0.5, 0.5251], ["C", 0.3333, 0.8333, 0.5251], ["C", 0.1667, 1.0, 0.5251], ["C", 0.3333, 0.3333, 0.5251], ["C", 0.5, 0.6667, 0.5251], ["C", 0.5, 0.1667, 0.5251], ["C", 0.6667, 0.5, 0.5251], ["C", 0.8333, 0.8333, 0.5251], ["C", 0.6667, 1.0, 0.5251], ["C", 0.8333, 0.3333, 0.5251], ["C", 0.0, 0.6667, 0.5251], ["C", 0.0, 0.1667, 0.5251], ["Si", 0.1667, 0.5, 0.4842], ["Si", 0.3333, 0.8333, 0.4842], ["Si", 0.1667, 1.0, 0.4842], ["Si", 0.3333, 0.3333, 0.4842], ["Si", 0.5, 0.6667, 0.4842], ["Si", 0.5, 0.1667, 0.4842], ["Si", 0.6667, 0.5, 0.4842], ["Si", 0.8333, 0.8333, 0.4842], ["Si", 0.6667, 1.0, 0.4842], ["Si", 0.8333, 0.3333, 0.4842], ["Si", 0.0, 0.6667, 0.4842], ["Si", 0.0, 0.1667, 0.4842], ["C", 0.1667, 0.6667, 0.4705], ["C", 0.3333, 0.0, 0.4705], ["C", 0.1667, 0.1667, 0.4705], ["C", 0.3333, 0.5, 0.4705], ["C", 0.5, 0.8333, 0.4705], ["C", 0.5, 0.3333, 0.4705], ["C", 0.6667, 0.6667, 0.4705], ["C", 0.8333, 0.0, 0.4705], ["C", 0.6667, 0.1667, 0.4705], ["C", 0.8333, 0.5, 0.4705], ["C", 0.0, 0.8333, 0.4705], ["C", 0.0, 0.3333, 0.4705], ["Si", 0.1667, 0.6667, 0.4296], ["Si", 0.3333, 0.0, 0.4296], ["Si", 0.1667, 0.1667, 0.4296], ["Si", 0.3333, 0.5, 0.4296], ["Si", 0.5, 0.8333, 0.4296], ["Si", 0.5, 0.3333, 0.4296], ["Si", 0.6667, 0.6667, 0.4296], ["Si", 0.8333, 0.0, 0.4296], ["Si", 0.6667, 0.1667, 0.4296], ["Si", 0.8333, 0.5, 0.4296], ["Si", 0.0, 0.8333, 0.4296], ["Si", 0.0, 0.3333, 0.4296], ["C", 1.0, 0.5, 0.4161], ["C", 0.1667, 0.8333, 0.4161], ["C", 0.0, 0.0, 0.4161], ["C", 0.1667, 0.3333, 0.4161], ["C", 0.3333, 0.6667, 0.4161], ["C", 0.3333, 0.1667, 0.4161], ["C", 0.5, 0.5, 0.4161], ["C", 0.6667, 0.8333, 0.4161], ["C", 0.5, 1.0, 0.4161], ["C", 0.6667, 0.3333, 0.4161], ["C", 0.8333, 0.6667, 0.4161], ["C", 0.8333, 0.1667, 0.4161], ["Si", 1.0, 0.5, 0.3752], ["Si", 0.1667, 0.8333, 0.3752], ["Si", 0.0, 0.0, 0.3752], ["Si", 0.1667, 0.3333, 0.3752], ["Si", 0.3333, 0.6667, 0.3752], ["Si", 0.3333, 0.1667, 0.3752], ["Si", 0.5, 0.5, 0.3752], ["Si", 0.6667, 0.8333, 0.3752], ["Si", 0.5, 1.0, 0.3752], ["Si", 0.6667, 0.3333, 0.3752], ["Si", 0.8333, 0.6667, 0.3752], ["Si", 0.8333, 0.1667, 0.3752], ["C", 0.1667, 0.6667, 0.3615], ["C", 0.3333, 0.0, 0.3615], ["C", 0.1667, 0.1667, 0.3615], ["C", 0.3333, 0.5, 0.3615], ["C", 0.5, 0.8333, 0.3615], ["C", 0.5, 0.3333, 0.3615], ["C", 0.6667, 0.6667, 0.3615], ["C", 0.8333, 0.0, 0.3615], ["C", 0.6667, 0.1667, 0.3615], ["C", 0.8333, 0.5, 0.3615], ["C", 0.0, 0.8333, 0.3615], ["C", 0.0, 0.3333, 0.3615], ["H", 0.1667, 0.6667, 0.3383], ["H", 0.3333, 0.0, 0.3383], ["H", 0.1667, 0.1667, 0.3383], ["H", 0.3333, 0.5, 0.3383], ["H", 0.5, 0.8333, 0.3383], ["H", 0.5, 0.3333, 0.3383], ["H", 0.6667, 0.6667, 0.3383], ["H", 0.8333, 0.0, 0.3383], ["H", 0.6667, 0.1667, 0.3383], ["H", 0.8333, 0.5, 0.3383], ["H", 0.0, 0.8333, 0.3383], ["H", 0.0, 0.3333, 0.3383], ["Si", 0.003, 0.5019, 0.999], ["Si", 0.1664, 0.8358, 0.9993], ["Si", 0.9976, 0.0027, 0.9999], ["Si", 0.173, 0.3359, 0.0017], ["Si", 0.3352, 0.6676, 0.0015], ["Si", 0.3315, 0.1654, 0.9985], ["Si", 0.4995, 0.4973, 0.0005], ["Si", 0.6678, 0.8323, 0.0005], ["Si", 0.5019, 0.0019, 0.9978], ["Si", 0.6719, 0.3377, 0.9985], ["Si", 0.8347, 0.6678, 0.9982], ["Si", 0.8375, 0.1717, 0.0001], ["C", 0.1669, 0.6685, 0.0133], ["C", 0.335, 0.0003, 0.0128], ["C", 0.1672, 0.1658, 0.014], ["C", 0.3371, 0.5034, 0.015], ["C", 0.5023, 0.8367, 0.0133], ["C", 0.5012, 0.3309, 0.0131], ["C", 0.6686, 0.6658, 0.0135], ["C", 0.832, 0.002, 0.0141], ["C", 0.6678, 0.1687, 0.0126], ["C", 0.8368, 0.5029, 0.0129], ["C", 0.9991, 0.8344, 0.013], ["C", 0.0038, 0.3371, 0.0139], ["Si", 0.1667, 0.6668, 0.0543], ["Si", 0.3339, 0.0003, 0.0538], ["Si", 0.1669, 0.166, 0.0545], ["Si", 0.3342, 0.501, 0.0551], ["Si", 0.4999, 0.8338, 0.0543], ["Si", 0.5001, 0.3323, 0.054], ["Si", 0.6675, 0.6665, 0.0542], ["Si", 0.8331, 0.0004, 0.0545], ["Si", 0.6662, 0.1668, 0.0538], ["Si", 0.8337, 0.5005, 0.0539], ["Si", 0.9995, 0.8333, 0.0539], ["Si", 0.0004, 0.3341, 0.0545], ["C", 0.1667, 0.5, 0.068], ["C", 0.3333, 0.8333, 0.068], ["C", 0.1667, 1.0, 0.068], ["C", 0.3333, 0.3333, 0.068], ["C", 0.5, 0.6667, 0.068], ["C", 0.5, 0.1667, 0.068], ["C", 0.6667, 0.5, 0.068], ["C", 0.8333, 0.8333, 0.068], ["C", 0.6667, 1.0, 0.068], ["C", 0.8333, 0.3333, 0.068], ["C", 0.0, 0.6667, 0.068], ["C", 0.0, 0.1667, 0.068], ["Si", 0.1667, 0.5, 0.109], ["Si", 0.3333, 0.8333, 0.109], ["Si", 0.1667, 1.0, 0.109], ["Si", 0.3333, 0.3333, 0.109], ["Si", 0.5, 0.6667, 0.109], ["Si", 0.5, 0.1667, 0.109], ["Si", 0.6667, 0.5, 0.109], ["Si", 0.8333, 0.8333, 0.109], ["Si", 0.6667, 1.0, 0.109], ["Si", 0.8333, 0.3333, 0.109], ["Si", 0.0, 0.6667, 0.109], ["Si", 0.0, 0.1667, 0.109], ["C", 0.1667, 0.6667, 0.1226], ["C", 0.3333, 0.0, 0.1226], ["C", 0.1667, 0.1667, 0.1226], ["C", 0.3333, 0.5, 0.1226], ["C", 0.5, 0.8333, 0.1226], ["C", 0.5, 0.3333, 0.1226], ["C", 0.6667, 0.6667, 0.1226], ["C", 0.8333, 0.0, 0.1226], ["C", 0.6667, 0.1667, 0.1226], ["C", 0.8333, 0.5, 0.1226], ["C", 0.0, 0.8333, 0.1226], ["C", 0.0, 0.3333, 0.1226], ["Si", 0.1667, 0.6667, 0.1635], ["Si", 0.3333, 0.0, 0.1635], ["Si", 0.1667, 0.1667, 0.1635], ["Si", 0.3333, 0.5, 0.1635], ["Si", 0.5, 0.8333, 0.1635], ["Si", 0.5, 0.3333, 0.1635], ["Si", 0.6667, 0.6667, 0.1635], ["Si", 0.8333, 0.0, 0.1635], ["Si", 0.6667, 0.1667, 0.1635], ["Si", 0.8333, 0.5, 0.1635], ["Si", 0.0, 0.8333, 0.1635], ["Si", 0.0, 0.3333, 0.1635], ["C", 1.0, 0.5, 0.177], ["C", 0.1667, 0.8333, 0.177], ["C", 0.0, 0.0, 0.177], ["C", 0.1667, 0.3333, 0.177], ["C", 0.3333, 0.6667, 0.177], ["C", 0.3333, 0.1667, 0.177], ["C", 0.5, 0.5, 0.177], ["C", 0.6667, 0.8333, 0.177], ["C", 0.5, 1.0, 0.177], ["C", 0.6667, 0.3333, 0.177], ["C", 0.8333, 0.6667, 0.177], ["C", 0.8333, 0.1667, 0.177], ["Si", 1.0, 0.5, 0.218], ["Si", 0.1667, 0.8333, 0.218], ["Si", 0.0, 0.0, 0.218], ["Si", 0.1667, 0.3333, 0.218], ["Si", 0.3333, 0.6667, 0.218], ["Si", 0.3333, 0.1667, 0.218], ["Si", 0.5, 0.5, 0.218], ["Si", 0.6667, 0.8333, 0.218], ["Si", 0.5, 1.0, 0.218], ["Si", 0.6667, 0.3333, 0.218], ["Si", 0.8333, 0.6667, 0.218], ["Si", 0.8333, 0.1667, 0.218], ["C", 0.1667, 0.6667, 0.2316], ["C", 0.3333, 0.0, 0.2316], ["C", 0.1667, 0.1667, 0.2316], ["C", 0.3333, 0.5, 0.2316], ["C", 0.5, 0.8333, 0.2316], ["C", 0.5, 0.3333, 0.2316], ["C", 0.6667, 0.6667, 0.2316], ["C", 0.8333, 0.0, 0.2316], ["C", 0.6667, 0.1667, 0.2316], ["C", 0.8333, 0.5, 0.2316], ["C", 0.0, 0.8333, 0.2316], ["C", 0.0, 0.3333, 0.2316], ["H", 0.1667, 0.6667, 0.2548], ["H", 0.3333, 0.0, 0.2548], ["H", 0.1667, 0.1667, 0.2548], ["H", 0.3333, 0.5, 0.2548], ["H", 0.5, 0.8333, 0.2548], ["H", 0.5, 0.3333, 0.2548], ["H", 0.6667, 0.6667, 0.2548], ["H", 0.8333, 0.0, 0.2548], ["H", 0.6667, 0.1667, 0.2548], ["H", 0.8333, 0.5, 0.2548], ["H", 0.0, 0.8333, 0.2548], ["H", 0.0, 0.3333, 0.2548], ["Pr", 0.8455, 0.6969, 0.8676], ["O", 0.3594, 0.5037, 0.6751], ["O", 0.6372, 0.0852, 0.8932], ["Pr", 0.6879, 0.76, 0.7998], ["O", 0.8009, 0.8322, 0.9019], ["Pr", 0.1133, 0.9433, 0.6623], ["O", 0.6097, 0.1245, 0.8326], ["O", 0.1614, 0.8337, 0.9642], ["O", 0.7917, 0.959, 0.8348], ["O", 0.4952, 0.331, 0.682], ["O", 0.2077, 0.5566, 0.9083], ["O", 0.4661, 0.3522, 0.7579], ["Pr", 0.7475, 0.0081, 0.931], ["O", 0.8216, 0.4745, 0.8486], ["Pr", 0.8419, 0.7269, 0.7307], ["O", 0.2844, 0.9127, 0.7949], ["O", 0.331, 0.6669, 0.75], ["O", 0.0011, 0.1251, 0.9065], ["O", 0.7766, 0.2655, 0.7811], ["O", 0.7935, 0.4061, 0.6981], ["O", 0.4631, 0.0325, 0.7421], ["Pr", 0.9208, 0.5671, 0.6619], ["O", 0.6919, 0.3589, 0.6294], ["O", 0.194, 0.3453, 0.9675], ["O", 0.9936, 0.6199, 0.7517], ["O", 0.849, 0.1849, 0.965], ["Pr", 0.33, 0.7274, 0.8012], ["Pr", 0.3536, 0.1823, 0.7211], ["Pr", 0.9655, 0.3953, 0.7259], ["O", 0.0293, 0.4988, 0.6277], ["Pr", 0.4975, 0.147, 0.7859], ["O", 0.493, 0.4815, 0.6272], ["Pr", 0.4981, 0.1931, 0.9304], ["O", 0.1862, 0.1719, 0.6828], ["O", 0.5163, 0.2564, 0.874], ["Hf", 0.3966, 0.5042, 0.7557], ["O", 0.8212, 0.1706, 0.6297], ["Hf", 0.3417, 0.3182, 0.6558], ["O", 0.8052, 0.8382, 0.6907], ["Hf", 0.8622, 0.5225, 0.9326], ["O", 0.1841, 0.6419, 0.6845], ["O", 0.5041, 0.026, 0.6276], ["Hf", 0.0223, 0.1286, 0.7542], ["O", 0.0055, 0.6891, 0.9079], ["Pr", 0.2984, 0.7718, 0.9324], ["O", 0.0851, 0.9359, 0.8546], ["Pr", 0.097, 0.95, 0.8023], ["Pr", 0.0646, 0.3398, 0.9319], ["O", 0.3282, 0.9828, 0.6876], ["O", 0.834, 0.6619, 0.9622], ["O", 0.8541, 0.9086, 0.7604], ["O", 0.6876, 0.3499, 0.9629], ["Hf", 0.785, 0.1246, 0.8105], ["Pr", 0.3458, 0.0124, 0.859], ["O", 0.0175, 0.7602, 0.6975], ["Pr", 0.2189, 0.7956, 0.7283], ["O", 0.9903, 0.0097, 0.6291], ["O", 0.0057, 0.5062, 0.9632], ["Hf", 0.1779, 0.4882, 0.6577], ["Pr", 0.4246, 0.402, 0.8416], ["O", 0.3273, 0.1691, 0.8204], ["O", 0.6655, 0.8254, 0.9655], ["O", 0.3262, 0.156, 0.9633], ["O", 0.1046, 0.5664, 0.8155], ["O", 0.8798, 0.724, 0.8091], ["O", 0.869, 0.3709, 0.9039], ["O", 0.0088, 0.341, 0.6802], ["Pr", 0.0234, 0.1284, 0.859], ["O", 0.6157, 0.943, 0.7889], ["O", 0.8888, 0.255, 0.8466], ["O", 0.1797, 0.3348, 0.6288], ["O", 0.8781, 0.1408, 0.728], ["O", 0.5943, 0.6678, 0.7432], ["O", 0.9883, 0.1518, 0.7953], ["Pr", 0.4043, 0.8462, 0.66], ["O", 0.8278, 0.6769, 0.6308], ["Pr", 0.097, 0.5157, 0.865], ["O", 0.9844, 0.0048, 0.9651], ["Pr", 0.8822, 0.0827, 0.6683], ["O", 0.6094, 0.6501, 0.849], ["O", 0.7006, 0.5072, 0.9082], ["Pr", 0.8908, 0.5113, 0.7983], ["O", 0.3266, 0.1613, 0.6286], ["O", 0.4921, 0.4876, 0.966], ["O", 0.5159, 0.7931, 0.9136], ["Hf", 0.7181, 0.2723, 0.8687], ["Pr", 0.0631, 0.9308, 0.9279], ["O", 0.6297, 0.9932, 0.6864], ["Pr", 0.6009, 0.6356, 0.9302], ["O", 0.1874, 0.3358, 0.7448], ["Pr", 0.5825, 0.8546, 0.8677], ["O", 0.6524, 0.8372, 0.6299], ["O", 0.3019, 0.9816, 0.9086], ["O", 0.2147, 0.3722, 0.8581], ["O", 0.1767, 0.822, 0.629], ["O", 0.5057, 0.0019, 0.962], ["Pr", 0.6263, 0.6663, 0.6608], ["O", 0.3477, 0.7836, 0.8526], ["Pr", 0.6166, 0.2063, 0.6671], ["Pr", 0.6356, 0.9341, 0.7357], ["O", 0.4279, 0.5522, 0.7973], ["O", 0.3269, 0.6507, 0.6277], ["O", 0.1439, 0.0304, 0.7499]]}, "structure_after_r2scan": {"lattice_angstrom": [[9.228, 5.328, 0.0], [-9.228, 5.328, 0.0], [0.0, 0.0, 46.201]], "sites_fractional": [["Si", 0.005, 0.4988, 0.5921], ["Si", 0.1694, 0.8297, 0.5929], ["Si", 0.9946, 0.001, 0.5941], ["Si", 0.1664, 0.3306, 0.5924], ["Si", 0.332, 0.6624, 0.5919], ["Si", 0.3313, 0.1627, 0.5928], ["Si", 0.4967, 0.493, 0.5922], ["Si", 0.6624, 0.8349, 0.5944], ["Si", 0.501, 0.0063, 0.5923], ["Si", 0.6712, 0.3374, 0.5946], ["Si", 0.8322, 0.6693, 0.5949], ["Si", 0.8292, 0.1667, 0.5945], ["C", 0.1676, 0.6649, 0.5785], ["C", 0.3316, 0.9985, 0.579], ["C", 0.1648, 0.1642, 0.5798], ["C", 0.3328, 0.497, 0.5788], ["C", 0.4978, 0.8345, 0.5801], ["C", 0.5006, 0.3296, 0.5797], ["C", 0.6643, 0.6663, 0.581], ["C", 0.8292, 0.9994, 0.5802], ["C", 0.6679, 0.1707, 0.5795], ["C", 0.8371, 0.504, 0.5808], ["C", 0.0004, 0.8343, 0.5813], ["C", 0.9991, 0.33, 0.5797], ["Si", 0.1668, 0.6664, 0.5382], ["Si", 0.3329, 0.9998, 0.5385], ["Si", 0.166, 0.166, 0.5388], ["Si", 0.3331, 0.4992, 0.5383], ["Si", 0.4998, 0.8337, 0.5389], ["Si", 0.5002, 0.3321, 0.5388], ["Si", 0.6665, 0.6669, 0.5393], ["Si", 0.8323, 0.9999, 0.5392], ["Si", 0.6671, 0.1677, 0.5388], ["Si", 0.834, 0.5009, 0.5392], ["Si", 0.9999, 0.8334, 0.5394], ["Si", 0.9995, 0.3322, 0.5388], ["C", 0.1667, 0.5, 0.5251], ["C", 0.3333, 0.8333, 0.5251], ["C", 0.1667, 1.0, 0.5251], ["C", 0.3333, 0.3333, 0.5251], ["C", 0.5, 0.6667, 0.5251], ["C", 0.5, 0.1667, 0.5251], ["C", 0.6667, 0.5, 0.5251], ["C", 0.8333, 0.8333, 0.5251], ["C", 0.6667, 1.0, 0.5251], ["C", 0.8333, 0.3333, 0.5251], ["C", 0.0, 0.6667, 0.5251], ["C", 0.0, 0.1667, 0.5251], ["Si", 0.1667, 0.5, 0.4842], ["Si", 0.3333, 0.8333, 0.4842], ["Si", 0.1667, 1.0, 0.4842], ["Si", 0.3333, 0.3333, 0.4842], ["Si", 0.5, 0.6667, 0.4842], ["Si", 0.5, 0.1667, 0.4842], ["Si", 0.6667, 0.5, 0.4842], ["Si", 0.8333, 0.8333, 0.4842], ["Si", 0.6667, 1.0, 0.4842], ["Si", 0.8333, 0.3333, 0.4842], ["Si", 0.0, 0.6667, 0.4842], ["Si", 0.0, 0.1667, 0.4842], ["C", 0.1667, 0.6667, 0.4705], ["C", 0.3333, 0.0, 0.4705], ["C", 0.1667, 0.1667, 0.4705], ["C", 0.3333, 0.5, 0.4705], ["C", 0.5, 0.8333, 0.4705], ["C", 0.5, 0.3333, 0.4705], ["C", 0.6667, 0.6667, 0.4705], ["C", 0.8333, 0.0, 0.4705], ["C", 0.6667, 0.1667, 0.4705], ["C", 0.8333, 0.5, 0.4705], ["C", 0.0, 0.8333, 0.4705], ["C", 0.0, 0.3333, 0.4705], ["Si", 0.1667, 0.6667, 0.4296], ["Si", 0.3333, 0.0, 0.4296], ["Si", 0.1667, 0.1667, 0.4296], ["Si", 0.3333, 0.5, 0.4296], ["Si", 0.5, 0.8333, 0.4296], ["Si", 0.5, 0.3333, 0.4296], ["Si", 0.6667, 0.6667, 0.4296], ["Si", 0.8333, 0.0, 0.4296], ["Si", 0.6667, 0.1667, 0.4296], ["Si", 0.8333, 0.5, 0.4296], ["Si", 0.0, 0.8333, 0.4296], ["Si", 0.0, 0.3333, 0.4296], ["C", 1.0, 0.5, 0.4161], ["C", 0.1667, 0.8333, 0.4161], ["C", 0.0, 0.0, 0.4161], ["C", 0.1667, 0.3333, 0.4161], ["C", 0.3333, 0.6667, 0.4161], ["C", 0.3333, 0.1667, 0.4161], ["C", 0.5, 0.5, 0.4161], ["C", 0.6667, 0.8333, 0.4161], ["C", 0.5, 1.0, 0.4161], ["C", 0.6667, 0.3333, 0.4161], ["C", 0.8333, 0.6667, 0.4161], ["C", 0.8333, 0.1667, 0.4161], ["Si", 1.0, 0.5, 0.3752], ["Si", 0.1667, 0.8333, 0.3752], ["Si", 0.0, 0.0, 0.3752], ["Si", 0.1667, 0.3333, 0.3752], ["Si", 0.3333, 0.6667, 0.3752], ["Si", 0.3333, 0.1667, 0.3752], ["Si", 0.5, 0.5, 0.3752], ["Si", 0.6667, 0.8333, 0.3752], ["Si", 0.5, 1.0, 0.3752], ["Si", 0.6667, 0.3333, 0.3752], ["Si", 0.8333, 0.6667, 0.3752], ["Si", 0.8333, 0.1667, 0.3752], ["C", 0.1667, 0.6667, 0.3615], ["C", 0.3333, 0.0, 0.3615], ["C", 0.1667, 0.1667, 0.3615], ["C", 0.3333, 0.5, 0.3615], ["C", 0.5, 0.8333, 0.3615], ["C", 0.5, 0.3333, 0.3615], ["C", 0.6667, 0.6667, 0.3615], ["C", 0.8333, 0.0, 0.3615], ["C", 0.6667, 0.1667, 0.3615], ["C", 0.8333, 0.5, 0.3615], ["C", 0.0, 0.8333, 0.3615], ["C", 0.0, 0.3333, 0.3615], ["H", 0.1667, 0.6667, 0.3383], ["H", 0.3333, 0.0, 0.3383], ["H", 0.1667, 0.1667, 0.3383], ["H", 0.3333, 0.5, 0.3383], ["H", 0.5, 0.8333, 0.3383], ["H", 0.5, 0.3333, 0.3383], ["H", 0.6667, 0.6667, 0.3383], ["H", 0.8333, 0.0, 0.3383], ["H", 0.6667, 0.1667, 0.3383], ["H", 0.8333, 0.5, 0.3383], ["H", 0.0, 0.8333, 0.3383], ["H", 0.0, 0.3333, 0.3383], ["Si", 0.9987, 0.4983, 0.9987], ["Si", 0.1656, 0.8368, 0.9986], ["Si", 0.9966, 0.0018, 0.9999], ["Si", 0.1696, 0.335, 0.0013], ["Si", 0.3342, 0.6655, 0.0083], ["Si", 0.3302, 0.1656, 0.9981], ["Si", 0.4993, 0.4966, 0.0005], ["Si", 0.6689, 0.8319, 0.0007], ["Si", 0.4998, 0.0024, 0.9972], ["Si", 0.6688, 0.3358, 0.9982], ["Si", 0.8333, 0.6671, 0.9982], ["Si", 0.8355, 0.1699, 0.9998], ["C", 0.1659, 0.6671, 0.0124], ["C", 0.3336, 0.9999, 0.0124], ["C", 0.1663, 0.1664, 0.0136], ["C", 0.3357, 0.5007, 0.0155], ["C", 0.5009, 0.8357, 0.0128], ["C", 0.4998, 0.3304, 0.013], ["C", 0.6675, 0.6651, 0.0135], ["C", 0.8312, 0.0014, 0.0141], ["C", 0.6661, 0.1673, 0.0122], ["C", 0.8347, 0.5015, 0.0126], ["C", 0.9988, 0.8335, 0.0128], ["C", 0.0015, 0.3357, 0.0137], ["Si", 0.1655, 0.6665, 0.0549], ["Si", 0.3336, 0.0008, 0.0536], ["Si", 0.1664, 0.166, 0.0542], ["Si", 0.3339, 0.4995, 0.0559], ["Si", 0.5008, 0.8348, 0.055], ["Si", 0.5003, 0.3322, 0.0538], ["Si", 0.6678, 0.6662, 0.0542], ["Si", 0.8334, 0.0004, 0.0544], ["Si", 0.6658, 0.1669, 0.0536], ["Si", 0.833, 0.4998, 0.0537], ["Si", 0.9996, 0.8335, 0.0538], ["Si", 0.9994, 0.3332, 0.0543], ["C", 0.1667, 0.5, 0.068], ["C", 0.3333, 0.8333, 0.068], ["C", 0.1667, 1.0, 0.068], ["C", 0.3333, 0.3333, 0.068], ["C", 0.5, 0.6667, 0.068], ["C", 0.5, 0.1667, 0.068], ["C", 0.6667, 0.5, 0.068], ["C", 0.8333, 0.8333, 0.068], ["C", 0.6667, 1.0, 0.068], ["C", 0.8333, 0.3333, 0.068], ["C", 0.0, 0.6667, 0.068], ["C", 0.0, 0.1667, 0.068], ["Si", 0.1667, 0.5, 0.109], ["Si", 0.3333, 0.8333, 0.109], ["Si", 0.1667, 1.0, 0.109], ["Si", 0.3333, 0.3333, 0.109], ["Si", 0.5, 0.6667, 0.109], ["Si", 0.5, 0.1667, 0.109], ["Si", 0.6667, 0.5, 0.109], ["Si", 0.8333, 0.8333, 0.109], ["Si", 0.6667, 1.0, 0.109], ["Si", 0.8333, 0.3333, 0.109], ["Si", 0.0, 0.6667, 0.109], ["Si", 0.0, 0.1667, 0.109], ["C", 0.1667, 0.6667, 0.1226], ["C", 0.3333, 0.0, 0.1226], ["C", 0.1667, 0.1667, 0.1226], ["C", 0.3333, 0.5, 0.1226], ["C", 0.5, 0.8333, 0.1226], ["C", 0.5, 0.3333, 0.1226], ["C", 0.6667, 0.6667, 0.1226], ["C", 0.8333, 0.0, 0.1226], ["C", 0.6667, 0.1667, 0.1226], ["C", 0.8333, 0.5, 0.1226], ["C", 0.0, 0.8333, 0.1226], ["C", 0.0, 0.3333, 0.1226], ["Si", 0.1667, 0.6667, 0.1635], ["Si", 0.3333, 0.0, 0.1635], ["Si", 0.1667, 0.1667, 0.1635], ["Si", 0.3333, 0.5, 0.1635], ["Si", 0.5, 0.8333, 0.1635], ["Si", 0.5, 0.3333, 0.1635], ["Si", 0.6667, 0.6667, 0.1635], ["Si", 0.8333, 0.0, 0.1635], ["Si", 0.6667, 0.1667, 0.1635], ["Si", 0.8333, 0.5, 0.1635], ["Si", 0.0, 0.8333, 0.1635], ["Si", 0.0, 0.3333, 0.1635], ["C", 1.0, 0.5, 0.177], ["C", 0.1667, 0.8333, 0.177], ["C", 0.0, 0.0, 0.177], ["C", 0.1667, 0.3333, 0.177], ["C", 0.3333, 0.6667, 0.177], ["C", 0.3333, 0.1667, 0.177], ["C", 0.5, 0.5, 0.177], ["C", 0.6667, 0.8333, 0.177], ["C", 0.5, 1.0, 0.177], ["C", 0.6667, 0.3333, 0.177], ["C", 0.8333, 0.6667, 0.177], ["C", 0.8333, 0.1667, 0.177], ["Si", 1.0, 0.5, 0.218], ["Si", 0.1667, 0.8333, 0.218], ["Si", 0.0, 0.0, 0.218], ["Si", 0.1667, 0.3333, 0.218], ["Si", 0.3333, 0.6667, 0.218], ["Si", 0.3333, 0.1667, 0.218], ["Si", 0.5, 0.5, 0.218], ["Si", 0.6667, 0.8333, 0.218], ["Si", 0.5, 1.0, 0.218], ["Si", 0.6667, 0.3333, 0.218], ["Si", 0.8333, 0.6667, 0.218], ["Si", 0.8333, 0.1667, 0.218], ["C", 0.1667, 0.6667, 0.2316], ["C", 0.3333, 0.0, 0.2316], ["C", 0.1667, 0.1667, 0.2316], ["C", 0.3333, 0.5, 0.2316], ["C", 0.5, 0.8333, 0.2316], ["C", 0.5, 0.3333, 0.2316], ["C", 0.6667, 0.6667, 0.2316], ["C", 0.8333, 0.0, 0.2316], ["C", 0.6667, 0.1667, 0.2316], ["C", 0.8333, 0.5, 0.2316], ["C", 0.0, 0.8333, 0.2316], ["C", 0.0, 0.3333, 0.2316], ["H", 0.1667, 0.6667, 0.2548], ["H", 0.3333, 0.0, 0.2548], ["H", 0.1667, 0.1667, 0.2548], ["H", 0.3333, 0.5, 0.2548], ["H", 0.5, 0.8333, 0.2548], ["H", 0.5, 0.3333, 0.2548], ["H", 0.6667, 0.6667, 0.2548], ["H", 0.8333, 0.0, 0.2548], ["H", 0.6667, 0.1667, 0.2548], ["H", 0.8333, 0.5, 0.2548], ["H", 0.0, 0.8333, 0.2548], ["H", 0.0, 0.3333, 0.2548], ["Pr", 0.8327, 0.6841, 0.8678], ["O", 0.3573, 0.5032, 0.6745], ["O", 0.6246, 0.0717, 0.8931], ["Pr", 0.666, 0.7416, 0.8003], ["O", 0.7955, 0.8356, 0.9005], ["Pr", 0.1092, 0.9335, 0.66], ["O", 0.5896, 0.1103, 0.8329], ["O", 0.1593, 0.829, 0.9635], ["O", 0.7688, 0.9418, 0.8346], ["O", 0.4753, 0.3158, 0.6838], ["O", 0.1847, 0.5516, 0.907], ["O", 0.4362, 0.3255, 0.7595], ["Pr", 0.737, 0.0039, 0.9312], ["O", 0.8201, 0.4658, 0.8487], ["Pr", 0.8455, 0.7315, 0.7336], ["O", 0.268, 0.9092, 0.8005], ["O", 0.3331, 0.6636, 0.7486], ["O", 0.9879, 0.1202, 0.9094], ["O", 0.7535, 0.256, 0.7829], ["O", 0.7823, 0.382, 0.696], ["O", 0.4057, 0.0135, 0.7435], ["Pr", 0.9047, 0.5491, 0.661], ["O", 0.6891, 0.3564, 0.63], ["O", 0.1944, 0.3584, 0.9674], ["O", 0.9851, 0.6058, 0.7499], ["O", 0.8464, 0.1832, 0.9647], ["Pr", 0.321, 0.7285, 0.8002], ["Pr", 0.32, 0.1622, 0.7212], ["Pr", 0.9592, 0.3841, 0.7242], ["O", 0.0278, 0.4979, 0.6275], ["Pr", 0.4794, 0.142, 0.7855], ["O", 0.4859, 0.4717, 0.6274], ["Pr", 0.4911, 0.1853, 0.93], ["O", 0.1661, 0.1577, 0.6812], ["O", 0.5043, 0.2488, 0.8742], ["Hf", 0.3815, 0.4875, 0.7577], ["O", 0.8192, 0.1686, 0.6295], ["Hf", 0.3304, 0.3101, 0.6562], ["O", 0.754, 0.8217, 0.6975], ["Hf", 0.8512, 0.5152, 0.9325], ["O", 0.1733, 0.6365, 0.6838], ["O", 0.5019, 0.0236, 0.6274], ["Hf", 0.997, 0.1143, 0.7544], ["O", 0.9905, 0.6856, 0.908], ["Pr", 0.2843, 0.772, 0.9282], ["O", 0.064, 0.9249, 0.8541], ["Pr", 0.0792, 0.9459, 0.8031], ["Pr", 0.0538, 0.3385, 0.9323], ["O", 0.3175, 0.9749, 0.6865], ["O", 0.8287, 0.6607, 0.9619], ["O", 0.8229, 0.9021, 0.761], ["O", 0.6802, 0.3457, 0.9624], ["Hf", 0.7607, 0.1061, 0.8104], ["Pr", 0.3347, 0.003, 0.8567], ["O", 0.9906, 0.7502, 0.6945], ["Pr", 0.2074, 0.7841, 0.7261], ["O", 0.9826, 0.005, 0.6295], ["O", 0.9994, 0.5034, 0.9628], ["Hf", 0.1734, 0.4853, 0.657], ["Pr", 0.3996, 0.3875, 0.8433], ["O", 0.3171, 0.1667, 0.8205], ["O", 0.664, 0.8258, 0.9658], ["O", 0.3245, 0.156, 0.9629], ["O", 0.0987, 0.5533, 0.814], ["O", 0.866, 0.7115, 0.8047], ["O", 0.8515, 0.3587, 0.9042], ["O", 0.01, 0.3314, 0.6794], ["Pr", 0.9901, 0.1033, 0.8617], ["O", 0.5937, 0.9257, 0.7882], ["O", 0.8689, 0.2364, 0.8468], ["O", 0.1765, 0.3326, 0.6285], ["O", 0.8584, 0.131, 0.728], ["O", 0.5888, 0.6412, 0.749], ["O", 0.9694, 0.1365, 0.7958], ["Pr", 0.3976, 0.8409, 0.6585], ["O", 0.8261, 0.6754, 0.6313], ["Pr", 0.0731, 0.4887, 0.863], ["O", 0.9809, 0.0009, 0.9653], ["Pr", 0.8698, 0.076, 0.6679], ["O", 0.5961, 0.6333, 0.8497], ["O", 0.6894, 0.5018, 0.9084], ["Pr", 0.8862, 0.5025, 0.7975], ["O", 0.3232, 0.1574, 0.6287], ["O", 0.4856, 0.4867, 0.9662], ["O", 0.5029, 0.7781, 0.9154], ["Hf", 0.7029, 0.2599, 0.8686], ["Pr", 0.0519, 0.9241, 0.9277], ["O", 0.6133, 0.9872, 0.686], ["Pr", 0.6069, 0.6402, 0.9319], ["O", 0.1688, 0.3194, 0.7449], ["Pr", 0.5667, 0.8346, 0.8686], ["O", 0.6504, 0.8356, 0.6303], ["O", 0.288, 0.9747, 0.907], ["O", 0.1854, 0.3437, 0.8603], ["O", 0.1809, 0.8195, 0.6282], ["O", 0.5021, 0.999, 0.9613], ["Pr", 0.6209, 0.6589, 0.6599], ["O", 0.3432, 0.7777, 0.8516], ["Pr", 0.5946, 0.1945, 0.6676], ["Pr", 0.6263, 0.8985, 0.7336], ["O", 0.4069, 0.5376, 0.7991], ["O", 0.3259, 0.6464, 0.6274], ["O", 0.0987, 0.9959, 0.748]]}, "definitions": "The barrier for holes is the channel's valence edge less the insulator's, and that for electrons is the insulator's conduction edge less the channel's. By our own rule, the glass's valence edge passes over one filled level for every 20 anions, which in oxides usually puts it 0.2 to 0.7 eV under the highest, and with nitrogen can put it further. Its conduction edge passes over up to as many empty levels that are spread over fewer than ten atoms.", "notes_on_the_results": {"caveats": ["Half or more of this design's stacks partly crystallised, so its mean barriers aren't those of a wholly amorphous insulator."]}, "run_times": ["r²SCAN and HSE06 on the channel's crystal in our DFT code (8 atoms): 8 s on 16 vCPUs (Intel Xeon).", "melt, quench and vibrations of the glass with PET-MAD, 6 runs (91 atoms): 1,453 to 1,594 s each on 4 vCPUs (AMD EPYC).", "r²SCAN relaxation of the glass in our DFT code, 6 runs (91 atoms): 273 to 526 s each on 16 vCPUs (AMD EPYC, Intel Xeon).", "levels of the glass in our DFT code, once with HSE06 and twice with dielectric-dependent PBE0, 6 runs (91 atoms): 202 to 621 s each on 16 vCPUs (AMD EPYC, Intel Xeon).", "melt and quench of the insulator on the channel with PET-MAD, 10 runs (271 atoms): 1,224 to 1,669 s each on 16 vCPUs (AMD EPYC).", "r²SCAN relaxation of the stack in our DFT code, 10 runs (367 atoms): 248 to 739 s each on 16 vCPUs (AMD EPYC, Intel Xeon)."]}